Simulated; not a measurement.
{"conductor": "Mo (bcc)", "boundary": "Σ3 (112)[1-10] symmetric tilt boundary (the coherent twin)", "disorientation_deg": 60.0, "guest": "Ru", "series": ["The resistance that guests add to the Σ3 (112)[1-10] symmetric tilt boundary of Mo (bcc)", "The resistance that Ru adds to conductors' grain boundaries"], "method": "Landauer transmission at zero bias between two semi-infinite perfect crystals, from plane-wave PAW DFT in our DFT code, in r²SCAN, PBEsol and LAK (the meta-GGA of Lebeda, Aschebrock and Kümmel), all on one structure. The junction's potential comes from a slab of 39 atoms, with about 15 Å or more of each crystal, k-points that span 38 Å or more, a Gaussian smearing of 0.1 eV and no search for lower electronic states. Each crystal's potential comes from a bulk run of its own. The plane waves fade out smoothly around 450 eV in r²SCAN, 360 eV in PBEsol and 570 eV in LAK. The conductance per area, G, is averaged over the electrons' energies at 300 K, with the atoms at rest, and is summed over 2,313 inequivalent k-points in r²SCAN, which the program refined. With G₁ and G₂ the perfect crystals' ballistic conductances, the specific resistance is 1/G − (1/G₁ + 1/G₂)/2, a formula that takes the arriving electrons' directions to be randomised. 1 fΩ m² is 10⁻¹⁵ Ω m². Those sizes and methods are of the cell with 8.22 guests per nm². The clean boundary has the same cutoffs, in its own repeat.", "structure_found_by": "The clean boundary is flat, ordered and at 0 K. 3,682 trials on interatomic potentials, ranked by the learned potential PET-MAD, proposed its forms. r²SCAN relaxed the best in a periodic bicrystal, whose boundaries are about 13 Å apart, and this is the lowest that ended soundly, or the simplest that ties with it. It was then set between two perfect crystals at r²SCAN's lattice, which were held at the offset of that bicrystal's grains, and r²SCAN relaxed the 19 Å between them again, in a slab with about 7 Å or more of each. At 1.37 guests per nm², a learned potential proposed the guest's sites, r²SCAN relaxed 3 of them, and the lowest sound one was taken. Each denser cell starts from that site in a smaller repeat, with no new search, so it needn't be the lowest form at its coverage, and whether it would form wasn't calculated. Every cell was relaxed as a bicrystal with guests at one of its two boundaries, whose grains could part and slide, and then between perfect crystals as the clean one was. The guests are an ordered array, and not a random one. The dilute guest had no moment over 0.1 μB, so no cell has spin.", "tests": "On 15 ordered grain boundaries in 11 conductors, 25 Å of each crystal in the slab changed the resistance by at most 0.5%. Relaxing a region about 10 Å thicker around each of those boundaries changed its resistance by at most 2%. As a second code, SIESTA with TBtrans repeated 200 of our smaller ordered boundaries in PBEsol, on the same structures and by the same formula. Of those, 95 had a guest, and 183 were drawn at random. It gave no result on 2 more. Our DFT code's whole resistance differed from SIESTA's by a median 1.3%, and by at most 20%. In seven null tests, in which the guest was the host's own atom in a shaken supercell, the resistance came within 1.5% of the clean boundary's, and our margin for a real change is twice that. Without the refined run, what the guests add in the main method moved by a median 0.2% of the clean boundary's resistance, and by at most 3%, in 51 cells of 19 cases. A null test at copper's coherent twin was then 3.6% off, so without that run the margin is 7% at a boundary that reflects under a tenth.", "lab_check": "We found no usable measurement of what a known amount of an impurity adds to a boundary's resistance. On elemental metals' clean boundaries this method missed its lab check, as in earlier studies, since real polycrystals resisted up to several times as much.", "the_dilute_site": {"about": "In r²SCAN, PBEsol and RPBE, on r²SCAN's structures, scaled to each method's lattice, at a fixed length and at 0 K. A negative energy favours the boundary over the guest's lowest site in the bulk. In 20 tests, twice the area moved such an energy by about 0.04 eV on average (3 to 6% of the mean size), and by 0.2 eV at most. The lab check above isn't of these energies.", "sort": "in place of Mo", "distance_from_the_boundary's_plane_A": 1.4, "segregation_energy_eV": {"r²SCAN": -0.43, "PBEsol": -0.42, "RPBE": -0.41}}, "by_coverage": [{"guests_per_nm2": 1.37, "guests'_spacing_along_their_rows_and_between_those_A": [8.9, 8.2], "doubts": ["Some of these results are doubtful; see the notes after them."], "results": {"r²SCAN": {"specific_resistance_fOhm_m2": 0.661, "conductance_per_fOhm_m2": 0.6693, "perfect_crystal's_ballistic_conductance_per_fOhm_m2": 1.2, "percent_of_channels_reflected": 44.2, "program's_estimate_of_the_k_sum's_error_in_the_conductance_percent": 0.8}, "PBEsol": {"specific_resistance_fOhm_m2": 0.648, "conductance_per_fOhm_m2": 0.6877, "perfect_crystal's_ballistic_conductance_per_fOhm_m2": 1.24, "percent_of_channels_reflected": 44.6, "program's_estimate_of_the_k_sum's_error_in_the_conductance_percent": 0.7}, "LAK": {"specific_resistance_fOhm_m2": 0.679, "conductance_per_fOhm_m2": 0.6467, "perfect_crystal's_ballistic_conductance_per_fOhm_m2": 1.15, "percent_of_channels_reflected": 43.9, "program's_estimate_of_the_k_sum's_error_in_the_conductance_percent": 0.8}}, "clean_boundary's_specific_resistance_fOhm_m2": {"r²SCAN": 0.66, "PBEsol": 0.648, "LAK": 0.676}, "added_resistance_fOhm_m2": {"r²SCAN": 0.0, "PBEsol": -0.001, "LAK": 0.003}, "added_as_percent_of_the_clean": {"r²SCAN": 0, "PBEsol": 0, "LAK": 0}, "agreement": "The change is within our margin of 3% in every method.", "in_r²SCAN": {"guest's_neighbours_within_1.25_times_its_shortest_bonds_A": {"Mo": [2.67, 2.68, 2.69, 2.69, 2.71, 2.77, 2.83, 2.83, 3.05, 3.11, 3.11, 3.11, 3.11]}, "widening_over_the_clean_boundary_A": -0.02, "grains'_slide_from_the_start_A": 0.05, "largest_change_in_a_distance_under_3.5_A_from_the_start_A": 0.01, "guest's_Bader_charge_e": -0.85}, "notes_on_the_results": {"doubts": ["In r²SCAN and PBEsol and LAK this cell or the clean one lacks the second, refined self-consistent run, so their difference is less sure.", "In the transmission's longer slab r²SCAN leaves a force of 0.11 eV/Å on a relaxed atom."]}}, {"guests_per_nm2": 2.74, "guests'_spacing_along_their_rows_and_between_those_A": [5.2, 7.0], "doubts": ["Some of these results are doubtful; see the notes after them."], "results": {"r²SCAN": {"specific_resistance_fOhm_m2": 0.679, "conductance_per_fOhm_m2": 0.6611, "perfect_crystal's_ballistic_conductance_per_fOhm_m2": 1.2, "percent_of_channels_reflected": 44.9, "program's_estimate_of_the_k_sum's_error_in_the_conductance_percent": 0.7}, "PBEsol": {"specific_resistance_fOhm_m2": 0.661, "conductance_per_fOhm_m2": 0.6811, "perfect_crystal's_ballistic_conductance_per_fOhm_m2": 1.24, "percent_of_channels_reflected": 45.0, "program's_estimate_of_the_k_sum's_error_in_the_conductance_percent": 0.7}, "LAK": {"specific_resistance_fOhm_m2": 0.699, "conductance_per_fOhm_m2": 0.6384, "perfect_crystal's_ballistic_conductance_per_fOhm_m2": 1.15, "percent_of_channels_reflected": 44.6, "program's_estimate_of_the_k_sum's_error_in_the_conductance_percent": 0.7}}, "clean_boundary's_specific_resistance_fOhm_m2": {"r²SCAN": 0.66, "PBEsol": 0.648, "LAK": 0.676}, "added_resistance_fOhm_m2": {"r²SCAN": 0.018, "PBEsol": 0.012, "LAK": 0.023}, "added_as_percent_of_the_clean": {"r²SCAN": 3, "PBEsol": 2, "LAK": 3}, "agreement": "The change is within our margin of 3% in some of the methods.", "in_r²SCAN": {"guest's_neighbours_within_1.25_times_its_shortest_bonds_A": {"Mo": [2.67, 2.68, 2.7, 2.7, 2.71, 2.74, 2.84, 2.87, 3.05, 3.08, 3.08, 3.11, 3.12]}, "widening_over_the_clean_boundary_A": -0.04, "grains'_slide_from_the_start_A": 0.15, "largest_change_in_a_distance_under_3.5_A_from_the_start_A": 0.09, "guest's_Bader_charge_e": -0.83}, "notes_on_the_results": {"doubts": ["In r²SCAN and PBEsol and LAK this cell or the clean one lacks the second, refined self-consistent run, so their difference is less sure.", "In the transmission's longer slab r²SCAN leaves a force of 0.11 eV/Å on a relaxed atom."]}}, {"guests_per_nm2": 8.22, "guests'_spacing_along_their_rows_and_between_those_A": [2.7, 4.5], "doubts": ["Some of these results are doubtful; see the notes after them."], "results": {"r²SCAN": {"specific_resistance_fOhm_m2": 0.765, "conductance_per_fOhm_m2": 0.6248, "perfect_crystal's_ballistic_conductance_per_fOhm_m2": 1.2, "percent_of_channels_reflected": 47.8, "program's_estimate_of_the_k_sum's_error_in_the_conductance_percent": 0.6}, "PBEsol": {"specific_resistance_fOhm_m2": 0.737, "conductance_per_fOhm_m2": 0.648, "perfect_crystal's_ballistic_conductance_per_fOhm_m2": 1.24, "percent_of_channels_reflected": 47.8, "program's_estimate_of_the_k_sum's_error_in_the_conductance_percent": 0.6}, "LAK": {"specific_resistance_fOhm_m2": 0.81, "conductance_per_fOhm_m2": 0.5961, "perfect_crystal's_ballistic_conductance_per_fOhm_m2": 1.15, "percent_of_channels_reflected": 48.3, "program's_estimate_of_the_k_sum's_error_in_the_conductance_percent": 0.6}}, "clean_boundary's_specific_resistance_fOhm_m2": {"r²SCAN": 0.66, "PBEsol": 0.648, "LAK": 0.676}, "added_resistance_fOhm_m2": {"r²SCAN": 0.105, "PBEsol": 0.089, "LAK": 0.133}, "added_as_percent_of_the_clean": {"r²SCAN": 16, "PBEsol": 14, "LAK": 20}, "agreement": "All 3 methods with a value have it raise the resistance, by 14% to 20%.", "in_r²SCAN": {"guest's_neighbours_within_1.25_times_its_shortest_bonds_A": {"Mo": [2.61, 2.68, 2.71, 2.71, 2.91, 2.92, 2.93, 2.93, 3.09, 3.13, 3.13], "Ru": [2.73, 2.73]}, "widening_over_the_clean_boundary_A": -0.12, "grains'_slide_from_the_start_A": 0.45, "largest_change_in_a_distance_under_3.5_A_from_the_start_A": 0.3, "guest's_Bader_charge_e": -0.64}, "notes_on_the_results": {"doubts": ["From its start at the searched site the grains slid by 0.5 Å, and neighbours' distances changed by up to 0.3 Å. So the boundary has changed its form, and the added resistance includes that.", "In r²SCAN and PBEsol and LAK this cell or the clean one lacks the second, refined self-consistent run, so their difference is less sure.", "In the transmission's longer slab r²SCAN leaves a force of 0.11 eV/Å on a relaxed atom."]}}], "the_boundary": {"about": "In r²SCAN, for the clean boundary in the periodic bicrystal. A bond joins atoms within 3.8 Å. An atom is disturbed if its neighbours lie, as a root mean square, over a tenth of the shortest bond from their places in either grain.", "lattice_constants_A": [3.151, 3.151, 3.151], "energy_J_m2": 0.627, "excess_volume_A3_per_A2": 0.07, "repeat's_area_A2": 12.2, "the_boundary's_plane_is": "a mirror", "disturbed_atoms_per_nm2": 24.7, "net_bonds_missing_per_nm2": 8.2, "shortest_distances_A": {"bicrystal": {"Mo–Mo": 2.69}, "bulk": {"Mo–Mo": 2.73}}}, "structure_at_8.22_guests_per_nm2": {"guest's_place_among_the_atoms_between_counted_from_0": 6, "repeat_in_the_plane_A": [[4.4559, 0.0, 0.0], [0.0, 2.7287, 0.0]], "lower_crystal": {"fills_the_heights_below_A": 3.256, "vectors_A": [[0.0, 2.7287, 0.0], [-4.4559, 0.0, 0.0], [2.2279, -0.9096, 1.2863]], "atoms_A": [["Mo", -0.004, 1.345, 6.472]]}, "atoms_between_A": [["Mo", -0.004, 0.449, 3.902], ["Mo", 2.224, 2.262, 5.189], ["Mo", -0.004, 1.345, 6.466], ["Mo", 2.224, 0.443, 7.763], ["Mo", -0.004, 2.28, 9.043], ["Mo", 2.224, 1.394, 10.316], ["Ru", -0.004, 0.475, 11.556], ["Mo", 2.224, 1.857, 12.868], ["Mo", -0.004, 0.029, 14.132], ["Mo", 2.224, 0.929, 15.422], ["Mo", -0.004, 1.818, 16.708], ["Mo", 2.224, -0.002, 18.001], ["Mo", -0.004, 0.907, 19.282], ["Mo", 2.224, 1.822, 20.568], ["Mo", -0.004, 2.736, 21.854]], "upper_crystal": {"fills_the_heights_above_A": 22.498, "vectors_A": [[0.0, -2.7287, 0.0], [4.4559, 0.0, 0.0], [-2.2279, 0.9096, 1.2863]], "atoms_A": [["Mo", -0.004, 0.906, 19.283]]}}, "run_times": ["r²SCAN relaxation between two leads, in our DFT code, 2 runs (25 atoms): 26 to 176 s each on 16 vCPUs (AMD EPYC, Intel Xeon).", "r²SCAN relaxation of a bicrystal and its third vector, in our DFT code (120 atoms): 156 s on 32 vCPUs (AMD EPYC 9755).", "r²SCAN relaxation of a bicrystal and its third vector, in our DFT code (120 atoms): 13 s on one H200.", "r²SCAN relaxation between two leads, in our DFT code, 2 runs (75 to 150 atoms): 171 to 416 s each on 32 vCPUs (AMD EPYC 9755, Intel Xeon).", "r²SCAN transmission in our DFT code, 2 runs (117 to 234 atoms): 127 to 405 s each on one H100.", "PBEsol transmission in our DFT code, 2 runs (117 to 234 atoms): 112 to 335 s each on one H100.", "LAK transmission in our DFT code, 2 runs (117 to 234 atoms): 218 to 572 s each on one H100.", "r²SCAN transmission in our DFT code, 2 runs (39 atoms): 215 to 1,274 s each on 16 vCPUs (AMD EPYC, Intel Xeon 6975P-C).", "PBEsol transmission in our DFT code, 2 runs (39 atoms): 212 to 808 s each on 16 vCPUs (AMD EPYC, Intel Xeon 6975P-C).", "LAK transmission in our DFT code, 2 runs (39 atoms): 343 to 2,019 s each on 16 vCPUs (AMD EPYC, Intel Xeon Platinum 8259CL).", "r²SCAN relaxation of a bicrystal and its third vector, in our DFT code, 4 runs (20 to 60 atoms): 15 to 113 s each on 16 vCPUs (AMD EPYC, Intel Xeon)."]}